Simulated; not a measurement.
{"formula": "SmCuIn", "space_group": "P-62m", "property": "orbital make-up of the electronic states", "method": {"name": "r²SCAN, with Löwdin's projections of the states", "program": "our DFT code", "known_error": "In our tests on 61 crystals, our DFT code and VASP agreed within 0.05 eV on a centre and 1 point on a share nine times in ten, but another choice of orbitals often changes a share by 10 to 60% of itself, and typically moves a centre by 0.1 eV, or by 0.3 for an early metal's d and 0.7 for a metal's p."}, "notes": ["Our DFT code projects the states on free atoms' orbitals, made orthogonal by Löwdin's method, and our own script averages over energy, so counts and shares are approximate.", "A shell's centre is the mean energy of the middle 80% of its filled states, over all its element's atoms, and its marks are the means around their 10% and 90% points. Its count includes its share of the bonds, so a formally empty shell has one too.", "Energies are from the Fermi level, and states are counted down to −12 eV, or −17 for Sm 5d, In 5s and In 5p. A shell may have gaps between its marks, so its centre is a mean and needn't be a level. Weight in a distant band can pull a mark far out, and the centre too.", "Densities of states are of both spins, and are converged to about 5%, except beside narrow peaks and in dips. Those at the Fermi level are averaged over about 0.1 eV, so beside a steep edge they take in its tail.", "The rest of the states lies in shells that aren't named, such as most elements' outer s, or in no orbital, as between the atoms. Most metals' empty p shells aren't projected on, so their neighbours' counts and shares take in part of that weight.", "The d shell of Sm is wide enough to take in part of the neighbours' states, so its weight in the filled states and at the Fermi level can be too high.", "These states are calculated without spin–orbit coupling, which would split In 5p.", "The remaining notes are on the crystal's structure and ground state.", "Sm is calculated as trivalent, with its 4f electrons held in the core, so their moment and levels are left out. Its PAW file is pslibrary's, regenerated with an added f projector that was set by agreement with VASP."], "structure": {"cell": {"a": 7.475, "c": 4.044}, "sites": [["Sm", "3f", 0.4136, 0, 0], ["Cu", "1a", 0, 0, 0], ["Cu", "2d", "1/3", "2/3", 0.5], ["In", "3g", 0.7512, 0, 0.5]], "relaxed_in": "r²SCAN", "starting_structure": "a calculated one from the Materials Project"}, "values": {"filled_shells": {"Sm 5d": {"electrons_per_atom": 2.3, "centre_eV": -2.02, "lower_mark_eV": -5.2, "upper_mark_eV": -0.3}, "Cu 3d": {"electrons_per_atom": 9.7, "centre_eV": -3.22, "lower_mark_eV": -3.6, "upper_mark_eV": -2.8}, "In 5s": {"electrons_per_atom": 1.2, "centre_eV": -5.77, "lower_mark_eV": -8.0, "upper_mark_eV": -2.2}, "In 5p": {"electrons_per_atom": 2.4, "centre_eV": -2.3, "lower_mark_eV": -5.5, "upper_mark_eV": -0.4}}, "states_at_the_fermi_level_per_eV_per_atom": 0.5, "mean_states_per_eV_per_atom_in_ranges_from_the_fermi_level": {"−1.5 to 0 eV": 0.59, "−0.3 to 0 eV": 0.6, "0 to 0.3 eV": 0.47, "0 to 1.5 eV": 0.52}, "shares_at_the_fermi_level_percent": {"Sm 5d": 52, "In 5p": 28, "Cu 3d": 5, "In 5s": 1, "the rest": 14}, "states_at_the_fermi_level_per_eV_per_atom_of_its_element": {"Sm 5d": 0.78, "Cu 3d": 0.079, "In 5s": 0.021, "In 5p": 0.43}}, "ground_state": {"method": "r²SCAN", "program": "our DFT code", "energy_above_hull_meV_per_atom": 0, "magnetic_order_without_4f_moments": "none"}, "notes_on_the_results": {"notes": ["Within 1.5 eV of the Fermi level the density of states, per eV and atom and averaged over about 0.1 eV, is highest (0.69) at +1.30 eV. Within 1.5 eV of the Fermi level it is lowest (0.45) at +0.25 eV."]}, "run_times": {"this_property": ["Our DFT code, r²SCAN single point with density of states (9 atoms, 324 k-points, 1,600-point k-mesh for the density of states): 29 s on 16 vCPUs (AMD EPYC)."]}}